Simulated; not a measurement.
{"formula": "ScFe2", "space_group": "Fd-3m", "property": "phonon-limited electrical resistivity", "method": {"name": "Harmonic phonons and their coupling to each spin's electrons by linear response in PBEsol, without spin–orbit coupling, and then the Boltzmann equation with the spins held in the ground state's order, whose result our own script scales to the converged plasma energies", "program": "dft", "known_error": "It leaves out magnons and disorder of the spins, and in our tests it gave 0.24 to 0.79 times the measured resistivities of seven magnets that are ordered at 300 K, and Fe's current a polarisation of 21%, against 77% measured in a film (arXiv:2412.20531)."}, "notes": ["The mesh of phonons stands for a supercell 12 Å wide.", "The current is shared between the spins by Ziman's formula, as if only phonons scattered, and no collision flipped a spin.", "Magnons and disorder of the spins are left out. They add to the resistivity and mix the two spins' currents, the more so the nearer the ordering temperature is, which isn't calculated here.", "A magnet's phonons are interpolated plainly, with no correction from the mesh for the Fermi surface, which can put λ a fifth or more off.", "These numbers are for spins that are held in order, which can itself make directions differ. If the real crystal orders only below 300 K, or not at all, then at 300 K its current isn't polarised, and any disordered moments may scatter more than the phonons do.", "It's in PBEsol since we don't run r²SCAN's linear response on magnets.", "The remaining notes are on the crystal's structure and ground state.", "r²SCAN can give a metal moments that are too large, or that the real one lacks, and can choose the wrong order."], "caution": "Some of these results are doubtful; see the notes after them.", "structure": {"origin_choice": 2, "cell": {"a": 7.04}, "sites": [["Sc", "8a", 0.125, 0.125, 0.125], ["Fe", "16d", 0.5, 0.5, 0.5]], "relaxed_in": "r²SCAN", "starting_structure": "a measured one from the Crystallography Open Database"}, "values": {"resistivity_300K_microohm_cm": 21, "current_weighted_mean_free_path_300K_nm": 7.2, "currents_spin_polarisation_towards_the_majority_percent": -37, "carriers_by_spin": {"majority": {"plasma_energy_eV": 2.3, "states_at_fermi_level_per_eV_per_atom": 0.47, "electron_phonon_coupling_lambda": 0.31, "transport_electron_phonon_coupling": 0.34}, "minority": {"plasma_energy_eV": 2.9, "states_at_fermi_level_per_eV_per_atom": 0.28, "electron_phonon_coupling_lambda": 0.25, "transport_electron_phonon_coupling": 0.24}}}, "ground_state": {"method": "r²SCAN", "program": "dft", "energy_above_hull_meV_per_atom": 0, "magnetic_order": "ferrimagnetic"}, "notes_on_the_results": {"notes": ["The values aren't for the structure given, but for the one to which it relaxes again in PBEsol, where its volume is 8.2% smaller. The moments within its atoms' spheres are 39% below the ground state's, and its net moment is 2.50 μB per formula unit, against the ground state's 3.34.", "Any mean free path isn't scaled to the converged plasma energies, and its convergence wasn't checked. With an eighth of the points on the mesh for the Fermi surface, the resistivity differs by under 1%. For a spin that carries much of the current, the density of states on the mesh for the Fermi surface is 10% above the converged one, so λ is probably about as much too high. There were 2 runs, in which the phonons' mesh, the k-points and the Fermi surface's mesh stood for supercells of the following widths. At 12, 36 and 95 Å, the Fermi surface wasn't well resolved. The run at 12, 36 and 142 Å gave this result. The phonons' own mesh wasn't refined. At q = (0.5, 0.5, 0.5) in the reciprocal axes of the cell that is given, where a distortion would double the primitive cell, the phonons are merely interpolated, so an instability there could be missed.", "In PBEsol the crystal relaxed again to a volume 8% smaller than the ground state's. So a difference from a value for the structure given may be partly the structure's."]}, "run_times": {"this_property": ["PBEsol single point, 2 runs (6 atoms, spin-polarised): 3 s (5×5×5 k-mesh) and 5 s (10×10×10 k-mesh) on 4 vCPUs.", "PBEsol relaxation (6 atoms, 432 k-points, spin-polarised, 6 steps): 8 s on 4 vCPUs (Intel Xeon 6975P-C).", "PBEsol DFPT electron–phonon coupling with its ground state and Boltzmann resistivity (6 atoms, 432 k-points, 16-point q-mesh, 8,192-point fine k- and q-mesh, spin-polarised): 12 min on 16 vCPUs (AMD EPYC).", "PBEsol DFPT electron–phonon coupling with its ground state and Boltzmann resistivity (6 atoms, 432 k-points, 16-point q-mesh, 27,648-point fine k- and q-mesh, spin-polarised): 8.1 min on 60 vCPUs (Intel Xeon).", "Together these used 11 vCPU-hours."]}}